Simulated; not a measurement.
{"formula": "CoAs2O6", "space_group": "P-31m", "property": "magnetic ordering temperature, exchange couplings and magnons", "method": {"name": "r²SCAN+U (U = 2.3 eV on Co) fit to collinear orders' energies, with a classical Monte Carlo", "program": "The DFT code and UppASD 6.0.2", "known_error": "On oxides and fluorides with a U it was mostly too low, and came within a quarter of the measured ordering temperature for 7 of 9 in our first test but only 1 of 11 in a second, where it gave 0.1 to 2 times the measured one, and it was far too high for a ferromagnetic iodide."}, "notes": ["The couplings are from the energies of collinear orders, with the relaxed crystal held. 18 runs were made, in cells of up to 36 atoms. The k-meshes have 30 to 75 points.", "The magnons are from linear spin-wave theory without anisotropy.", "The Curie–Weiss temperature is much rougher than an ordering temperature, and can have the wrong sign where couplings compete.", "A coupling's neighbours are the number of such pairs that an atom of its first site has, on average.", "With the same couplings, quantum spins S would have mean-field and Curie–Weiss temperatures (S + 1)/S times as large as these classical ones.", "With a U the couplings and magnons may still be too strong. Classical spins order too low, which can hide that in the temperature.", "The remaining notes are on the crystal's structure and ground state.", "In our tests on oxides, the gap in r²SCAN with a U missed measured ones by 0.5 eV on average, and was about as often too wide as too narrow.", "r²SCAN+U can choose the wrong magnetic order, or give one to a crystal that really has none."], "structure": {"cell": {"a": 4.789, "c": 4.503}, "sites": [["Co", "1a", 0, 0, 0], ["As", "2d", "1/3", "2/3", 0.5], ["O", "6k", 0.3638, 0, 0.276]], "relaxed_in": "r²SCAN+U (U = 2.3 eV on Co)", "starting_structure": "a calculated one from the Materials Project"}, "values": {"neel_temperature_K": 19, "mean_field_temperature_K": 26, "curie_weiss_temperature_K": -27, "model_keeps_the_order": true, "magnon_bandwidth_meV": 4.6, "fastest_magnon_speed_km_per_s": 3.1, "slowest_magnon_speed_km_per_s": 2.2, "mean_spins_with_what_they_induce_μB": {"Co": 3.0}, "chief_couplings": [{"pair": "Co–Co", "distance_Å": 4.5, "neighbours": 2, "spins": "opposed", "J_meV": -0.06}, {"pair": "Co–Co", "distance_Å": 6.57, "neighbours": 6, "spins": "opposed", "J_meV": -1.14}, {"pair": "Co–Co", "distance_Å": 6.57, "neighbours": 6, "spins": "opposed", "J_meV": 0.01}, {"pair": "Co–Co", "distance_Å": 8.3, "neighbours": 6, "spins": "parallel", "J_meV": -0.03}]}, "measured": ["The measured magnetic order is antiferromagnetic, with k = (0, 0, 1/2), by neutron diffraction, on a powder, at low temperature (Nakua and Greedan, Journal of Solid State Chemistry, 1995).", "The measured Néel temperature is 20 K (quoted by Reehuis et al., arXiv:1204.0102, 2012).", "A real order can be non-collinear, or repeat over a longer distance than any of the few arrangements that are calculated."], "ground_state": {"method": "r²SCAN+U", "program": "dft", "energy_above_hull_meV_per_atom": 0, "magnetic_order": "antiferromagnetic"}, "notes_on_the_results": {"notes": ["They are fitted to E = −Σ J e·e over pairs of unit vectors, so a positive J favours parallel spins. There are 6 couplings, out to 9.0 Å, which take in those of longer bonds. Of the couplings, 2 are too small to tell from none, and taken as none. The fit misses the energies by 0.01 meV per spin, where those energies span 6.9 meV per spin.", "All of one atom's couplings add up to: Co +6.72 meV. In such a sum each counts as positive where it favours this order. In the model, parallel spins lie 6.9 meV per spin above this order, with the structure held.", "In the model this order is stable against every small turn, so no spiral, canting or other order lies lower."]}, "run_times": {"this_property": ["r²SCAN+U single point, 6 runs (18 atoms, spin-polarised): from 11 s (75 k-points) to 51 s (60 k-points) on 4 vCPUs (Intel Xeon), summing to 3.4 min.", "r²SCAN+U single point, 12 runs (36 atoms, spin-polarised): from 11 s to 57 s (both of those: 36 k-points) on 16 vCPUs, summing to 6.0 min.", "UppASD, classical Heisenberg Monte Carlo temperature scan with the model's ground state and spin waves (2 spins and 20 couplings per cell, supercells of some thousands of spins): 24 s on 16 vCPUs (AMD EPYC).", "Together these used 1.9 vCPU-hours."]}}